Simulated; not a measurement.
{"formula": "LaPt2In2", "space_group": "I4/mmm", "property": "electric field gradients and quadrupole couplings", "method": {"name": "r²SCAN", "program": "dft", "known_error": "These runs use's own PAW data, which differ from the ground state's."}, "notes": ["The gradients are for atoms at rest. Vzz is the tensor's principal value of largest size. A coupling is the size of eQVzz/h, for the isotope's tabulated quadrupole moment Q (Stone, IAEA, INDC(NDS)-0833, 2021).", "Spin–orbit coupling is left out, which can move the gradients at and beside Pt and In. In our tests it moved some heavy elements' by next to nothing, and Bi's in Bi₂Se₃ by over half.", "We haven't compared a gradient at Pt with measurement, so the known error doesn't cover it."], "caution": "Some of these results are doubtful; see the notes after them.", "values": {"sites": {"La": {"Vzz_1e21_V_per_m2": 15.8, "asymmetry": 0.0, "isotope": "139La", "quadrupole_coupling_size_MHz": 78.6, "highest_NQR_line_MHz": 16.8}, "Pt": {"Vzz_1e21_V_per_m2": -16.0, "asymmetry": 0.0, "Vzz_axis": "along c (towards a neighbouring Pt)"}, "In": {"Vzz_1e21_V_per_m2": -4.57, "asymmetry": 0.0, "isotope": "115In", "quadrupole_coupling_size_MHz": 85.2, "highest_NQR_line_MHz": 14.2}}}, "structure": {"cell": {"a": 4.324, "c": 12.114}, "sites": [["La", "2a", 0, 0, 0], ["Pt", "4e", 0, 0, 0.3911], ["In", "4d", 0, 0.5, 0.25]], "relaxed_in": "r²SCAN", "starting_structure": "a calculated one from the Alexandria database"}, "ground_state": {"method": "r²SCAN", "program": "dft", "energy_above_hull_meV_per_atom": 25, "magnetic_order": "none"}, "notes_on_the_results": {"notes": ["By Löwdin's projections in the DFT code, Pt's d orbitals hold 9.06 electrons, and dxy + dx²−y² − (dxz + dyz)/2 − dz² is +0.04, with z along the axis of Vzz. These counts move charge from anions to cations, so they compare only between sites with like neighbours, and to about 0.03 electron. A positive imbalance makes Vzz more positive, but uneven p orbitals, which aren't counted, often outweigh it.", "The gradient at Pt is what is left of large parts that cancel.", "At La and In, a coarser mesh of k-points may change the gradient by up to a quarter, or by 0.04 × 10²¹ V/m² where it is small.", "The remaining notes are on the crystal's structure and ground state.", "The crystal lies 25 meV per atom above another structure of this formula, one built by analogy with a form of PrPt₂In₂, in space group P2_1/m."]}, "run_times": {"this_property": ["r²SCAN single point with electric field gradients (5 atoms, 4,000 k-points): 58 s on 4 vCPUs (Intel Xeon).", "r²SCAN single point with electric field gradients on a coarser k-mesh as a check (5 atoms, 1,728 k-points): 37 s on 4 vCPUs (Intel Xeon).", "r²SCAN single point (5 atoms, 800 k-points): 16 s on 4 vCPUs (Intel Xeon).", "Together these used 7.4 vCPU-minutes."]}}